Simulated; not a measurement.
{"title": "the first reaction of F• near the Si–Ge back bond of (*Ge)(*Si)SiF₂, on Si₀.₅Ge₀.₅(100)-(2×1), with one F on each dimer atom (after 1 F₂), at site 2", "sort": "an etchant's first reaction at a bond", "process": "chemical etching, by neutral molecules or atoms in a vacuum, with no ions, light or solvent", "equation": "the surface + F(g) → F (on the site's own Si49), with the surface's Si42–Si49 parted", "notation": "A star marks an atom that is bound to the rest of the solid, a dot a dangling bond, and (g) one molecule or atom in the gas.", "surface": "Si₀.₅Ge₀.₅(100)-(2×1), with one F on each dimer atom. It was made from the H-ended face, with F in place of each H. The surface had already been through (*Ge)(*GeF)(*Si)SiF + F₂(g) → (*Ge)(*Si)SiF₂ + *GeF₂. Each earlier step gave the lowest such product that a search found, whatever its barrier.", "molecules": ["F, fluorine atom"], "method": {"slab": "The slab was cut from the bulk crystal, with 7 atomic layers and an H-capped back. The lowest 2 layers and their H are held. For this record DFT relaxed all but the 32 held atoms of the slab's 82 (Ge₂₈Si₂₈H₁₆F₁₀), in a periodic cell of 11.07 by 11.07 Å at 90° (1.22 nm²) that is 25 Å high.", "dft": "Plane-wave PAW DFT, with a cutoff of 570 eV (around which the plane waves fade out), a 2×2 mesh of k-points shifted from Γ by 0.5 and 0.5 of a step, Gaussian smearing of 0.01 eV and a dipole correction. Each gas is one molecule in a box, at the same cutoff. Structures were converged on r²SCAN+rVV10's own forces, to 0.03 eV/Å unless a doubt says otherwise, by our optimiser, in which a learned potential only chooses the next point. Each energy is then a single point with a search for lower electronic states, magnetic ones included. The values in HSE06-D3(BJ), rev-vdW-DF2 and RPBE are such single points on r²SCAN+rVV10's structures, and not those methods' own minima or saddles. RPBE has no dispersion term, so can put a state that dispersion binds, as it does a large adsorbed molecule, far too high.", "search": "Paths were searched with the potential PET-MAD (PET-MAD-S 1.6, learned from r²SCAN without spin), with D3(BJ) added. From 2 choices of reacting atoms it relaxed 95 poses with the bonds half made, tried to climb from 2 of them to saddles, and drove the bonds from 10 other starts, and found 11 paths, repeats included. The choices were of these sorts: at the reacting atom; at its neighbour. One of the lowest paths was then tried in DFT. A lower path, or another reaction altogether, may exist. Any barrier between the gas and the path's start wasn't searched for in DFT. Beside those counts, a second search from 22 new starts, with another learned potential, offered DFT two further paths. Paths that begin after some other reaction were refused.", "clusters": "A value “on a cluster” is the slab's in HSE06-D3(BJ), plus the named method's less HSE06-D3(BJ)'s on H12F3Ge2Si4, which is cut from each structure around the reacting atoms, with H on its 12 cut bonds. A gas is its own cluster. Those runs are the DFT code's, all-electron and scalar-relativistic, with the functionals in x2c-TZVPPall with added diffuse functions, and with no counterpoise correction. CCSD(T) is on restricted Hartree–Fock orbitals, with a frozen core and frozen natural orbitals, in x2c-TZVPPall, and MP2 adds the step to x2c-QZVPPall with diffuse functions, without extrapolating. Whatever the cluster leaves out, such as most of a molecule's binding by dispersion, stays the hybrid's. As a test of the cut, the change from r²SCAN+rVV10 to HSE06-D3(BJ) in the reaction energy differs by 0.01 eV between cluster and slab, or 0% of that value.", "zero_point_terms": "They are harmonic, from the vibrations of 6 atoms at and around the reacting bonds, with all the others held.", "warnings": "The optimiser's points go through the program's interface for dynamics, which can warn of a trajectory's energy whenever the search jumps to an unrelated structure. A real change of electronic state at a given structure shows against its single point, and is then listed as a doubt."}, "known_errors": ["For five abstractions of H from silanes and germane by H or Br atoms in the gas, whose measured activation energies are 0.03 to 0.22 eV, r²SCAN+rVV10 and HSE06-D3(BJ) gave no barrier, and CCSD(T) on r²SCAN+rVV10's paths was 67% too low, so all missed our mark. The highest step of one atom's removal didn't predict the measured activation energies of eight whole etches of Si and SiO₂, and missed our mark. Three of those, all by halogens or their atoms, had a stage for which no path to a stable product was found, and the other five were off by 0.8 eV on average (about 80%).", "In a random 44 steps with a whole barrier, a harder search from another seed moved that by a mean 0.04 eV (3%), and lowered no highest saddle by over 0.05 eV, but in two it found only a barrier 0.3 or 0.5 eV (5 or 48%) higher. Of eight with a partial or stray path, it lowered one by 1.05 eV (75% of those barriers' mean). Of 11 with no barrier, it gave a saddle in one. ", "Energies are electronic ones, extrapolated to no smearing, with no zero-point, thermal or entropy terms and no spin–orbit coupling. They hold for this slab and coverage, and the slab's size wasn't varied for this case.", "A surface that earlier steps prepared may not be in its lowest form. ", "Only this bond was searched, so the etchant may react more easily at another. "], "doubts": ["Semilocal DFT spreads an unpaired electron too widely, which usually lowers a radical's barriers, and can remove them.", "The alloy is one random arrangement, with each layer half Ge and every dimer Si–Ge, whereas Ge gathers at a real face.", "Some of these results are doubtful; see the notes after them."], "reacting_bonds": {"mechanism_searched": "A search for the cleavage of just this bond found no path from the whole etchant and surface. So this one asked only for the radical's binding to either of its atoms, and the equation tells what followed. A further try then did find a path for that cleavage, which has a record of its own.", "how_the_search_began": "at the reacting atom", "bonds_to_form": ["Si49–F83"]}, "outcome": "No barrier was found along this path. DFT followed it downhill to the reacted state. It starts 0.23 eV below the reactants apart, with the gas's nearest atom 3.0 Å from one of the surface's.", "values": [{"quantity": "barrier from the path's start to its end", "definition": "No saddle was found, in r²SCAN+rVV10. The other methods didn't test that.", "eV": {"r²SCAN+rVV10": 0.0}}, {"quantity": "reaction energy", "definition": "The energy of the path's end less that of the reactants apart. It's negative where the step releases energy. The product is the minimum in which this path ends, and may not be the lowest.", "eV": {"r²SCAN+rVV10": -4.05, "CCSD(T) on a cluster": -3.94, "HSE06-D3(BJ)": -3.8, "rev-vdW-DF2": -4.12, "RPBE": -3.71, "ωB97M-V on a cluster": -3.93}, "agreement": "The slab's 3 methods with dispersion agree on the sign, and span 0.32 eV, or 8% of r²SCAN+rVV10's value. RPBE, without dispersion, has the same sign as r²SCAN+rVV10.", "zero_point_term_to_add_eV": {"r²SCAN+rVV10": 0.07}}], "states": {"about": "All of these are r²SCAN+rVV10's, unless a key names another method. An atom's number is its place in the cell, and a bonded neighbour is any atom within about 1.3 times the sum of the covalent radii, which at a saddle can be a mere contact. Energies count from the surface before the step, with any arriving gas far away. Bader's charges are left out where their basins were doubtful, and on a slab with covalent bonds between like atoms, where their signs can mislead. Löwdin's are on another scale, and are too positive by the electrons that their orbitals miss, as their mean shows. Atoms' moments are Hirshfeld's. A slab's gap and edges are those of the whole thin slab at its k-points, surface states and underside included, so they aren't the material's own. Those points omit Γ, so they can overstate even the slab's gap, and serve only to compare states. The dipole is the whole cell's, and is positive where its positive end is on top.", "in_order": [{"state": "the surface before the step", "is": "a minimum", "bonded_neighbours_Å": {"Si49": "F73 1.59, F81 1.59, Si42 2.34, Ge41 2.38"}, "loewdin_charges_e": {"Si49": 1.29, "mean of all atoms": 0.04}, "gap_eV": {"r²SCAN+rVV10": 1.47, "HSE06-D3(BJ)": 1.89}, "band_edges_from_the_vacuum_eV": {"r²SCAN+rVV10": {"highest_filled": -7.02, "lowest_empty": -5.55}, "HSE06-D3(BJ)": {"highest_filled": -7.37, "lowest_empty": -5.48}}, "dipole_e_Å": -1.4}, {"state": "the arriving gas", "is": "an atom of F", "bonded_neighbours_Å": {"F83": "none"}, "loewdin_charges_e": {"F83": 0.0, "mean of all atoms": 0.0}, "moments_muB": {"molecule": 1.0, "F83": 1.0}}, {"state": "the path's start", "is": "no minimum, but the point from which DFT's free relaxation began, as the potential's search placed it", "energy_eV": -0.23, "lengths_Å": {"Si49–F83": 3.71}}, {"state": "the path's end", "is": "a minimum", "energy_eV": -4.05, "lengths_Å": {"Si49–F83": 1.58}, "bonded_neighbours_Å": {"Si49": "F81 1.56, F83 1.58, F73 1.59, Ge41 2.37", "F83": "Si49 1.58"}, "loewdin_charges_e": {"Si49": 1.73, "F83": -0.45, "mean of all atoms": 0.04}, "moments_muB": {"cell": 1.0, "Si42": 0.52}, "gap_eV": {"r²SCAN+rVV10": 0.77, "HSE06-D3(BJ)": 1.1}, "dipole_e_Å": -1.39, "other_bonds_since_the_reactants": "Si42–Si49 parted"}]}, "structures": {"about": "Positions in Å of the reacting groups and the atoms that hold them, with the vacuum along +z. The minima and saddles are r²SCAN+rVV10's. The slab is periodic in its plane, so two bonded atoms may be printed a cell apart.", "the path's start": "Ge41 4.17 4.12 13.99; Si42 6.95 6.91 13.82; Si49 5.56 5.63 15.20; F73 4.64 6.63 16.02; F81 6.49 4.80 16.19; F83 4.19 4.51 18.46", "the path's end": "Ge41 4.13 4.11 13.99; Si42 7.00 6.88 13.77; Si49 4.37 5.40 15.96; F73 4.84 6.90 15.75; F81 5.25 4.76 17.08; F83 2.87 5.51 16.45"}, "notes_on_the_results": {"doubts": ["By the path's end, Si42–Si49 parted too. The search didn't ask for that, and the energies include it."]}, "run_times": ["r²SCAN+rVV10 relaxation, with the learned potential PET-MAD choosing the steps, 13 runs (80 to 83 atoms): 42 to 2,025 s each on 16 vCPUs (AMD EPYC, Intel Xeon).", "r²SCAN+rVV10 single point, with a search for lower electronic states, 19 runs (80 to 83 atoms): 64 to 1,804 s each on 16 vCPUs (AMD EPYC, Intel Xeon, Intel Xeon 6975P-C, Intel Xeon Platinum 8259CL).", "search for the lowest product with the learned potential PET-MAD and D3(BJ), 2 runs (82 to 83 atoms): 150 to 338 s each on 16 vCPUs (AMD EPYC).", "r²SCAN+rVV10 relaxation of a molecule in the DFT code, with the learned potential PET-MAD choosing the steps, 2 runs (1 to 2 atoms): 16 to 19 s each on 8 vCPUs (AMD EPYC).", "r²SCAN+rVV10 single point of a molecule in the DFT code, with a search for lower electronic states, 2 runs (1 to 2 atoms): 18 to 22 s each on 8 vCPUs (AMD EPYC).", "relaxations with the learned potential PET-MAD and D3(BJ) (82 atoms): 138 s on 8 vCPUs (AMD EPYC).", "search for the step's paths with the learned potential PET-MAD and D3(BJ), 2 runs (83 atoms): 316 to 550 s each on 16 vCPUs (AMD EPYC, Intel Xeon).", "starts for a second search with the learned potential PET-MAD and D3(BJ), 2 runs (83 atoms): 82 to 192 s each on 8 vCPUs (AMD EPYC).", "searches for saddles and their ends with a learned potential, and not DFT, 2 runs (83 atoms): 27 to 183 s each on one shared H100.", "single points on a second search's paths with the learned potential PET-MAD and D3(BJ), 2 runs (83 atoms): 30 to 70 s each on 4 vCPUs (AMD EPYC).", "r²SCAN+rVV10 search for saddles and their ends in the DFT code, with the learned potential PET-MAD choosing the steps, 3 runs (83 atoms): 1,772 to 5,532 s each on 16 vCPUs (AMD EPYC, Intel Xeon 6975P-C).", "rev-vdW-DF2 single point of a molecule in the DFT code, with a search for lower electronic states (1 atoms): 17 s on 8 vCPUs (AMD EPYC).", "RPBE single point of a molecule in the DFT code, with a search for lower electronic states (1 atoms): 8 s on 8 vCPUs (AMD EPYC).", "HSE06-D3(BJ) single point of a molecule in the DFT code, with a search for lower electronic states (1 atoms): 10 s on 8 vCPUs (AMD EPYC).", "rev-vdW-DF2 single point, with a search for lower electronic states, 4 runs (82 to 83 atoms): 74 to 247 s each on 16 vCPUs (AMD EPYC, Intel Xeon).", "RPBE single point, with a search for lower electronic states, 4 runs (82 to 83 atoms): 68 to 128 s each on 16 vCPUs (AMD EPYC, Intel Xeon).", "HSE06-D3(BJ) single point, with a search for lower electronic states (82 atoms): 19 s on one H200.", "HSE06-D3(BJ) single point, with a search for lower electronic states, 2 runs (83 atoms): 1,382 to 1,552 s each on 16 vCPUs (AMD EPYC 9755, Intel Xeon).", "r²SCAN+rVV10 force constants by finite differences in the DFT code, 5 runs (82 to 83 atoms): 654 to 3,188 s each on 16 vCPUs (AMD EPYC, Intel Xeon).", "r²SCAN+rVV10 force constants by finite differences in the DFT code (1 atoms): 24 s on 8 vCPUs (AMD EPYC).", "single points of a molecule or a capped cluster in HSE06-D3(BJ), ωB97M-V, r²SCAN+rVV10, in a triple-zeta basis, in the DFT code, 5 runs (1 to 21 atoms): 3 to 114 s each on 8 vCPUs (AMD EPYC, Intel Xeon).", "CCSD(T) of a molecule or a capped cluster in a triple-zeta basis, with MP2 in a quadruple-zeta one, in the DFT code, 4 runs (20 to 21 atoms): 72 to 677 s each on 32 vCPUs (AMD EPYC, Intel Xeon).", "CCSD(T) of a molecule or a capped cluster in a triple-zeta basis, with MP2 in a quadruple-zeta one, in the DFT code (1 atoms): 5 s on 8 vCPUs (AMD EPYC).", "search for open lines to the bond with the learned potential PET-MAD and D3(BJ) (83 atoms): 421 s on 16 vCPUs (Intel Xeon).", "r²SCAN+rVV10 search for a direct attack in the DFT code, with the learned potential PET-MAD choosing the steps, 5 runs (83 atoms): 2,853 to 15,647 s each on 16 vCPUs (AMD EPYC, Intel Xeon).", "first guesses at the step's saddles with the learned potential PET-MAD and D3(BJ) (83 atoms): 189 s on 16 vCPUs (AMD EPYC).", "relaxations with a learned potential, and not DFT (83 atoms): 59 s on one shared H100.", "checks of the proposed structures with the learned potential PET-MAD and D3(BJ) (83 atoms): 24 s on 8 vCPUs (AMD EPYC).", "search for an intact product with the learned potential PET-MAD and D3(BJ) (83 atoms): 511 s on 16 vCPUs (AMD EPYC).", "HSE06-D3(BJ) single point, with a search for lower electronic states (83 atoms): 26 s on one H100."]}